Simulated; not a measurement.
{"formula": "C10H10AgClN4O4S", "space_group": "P2_12_12", "property": "Bader charges", "method": {"name": "r²SCAN+rVV10, with Bader's analysis of the density", "program": "our DFT code", "known_error": "In our tests on over 100 crystals, our DFT code's and VASP's mean charges of an element differed by 0.01 e in the median, and by about 0.3 e at most, in perchlorates, where our DFT code's match a calculation with all the electrons."}, "notes": ["Sites are numbered by element in the order of the structure's list, and are given only where an element's atoms differ by 0.05 e or more.", "A Bader charge is not an oxidation state: in a salt it's usually smaller, and in an alloy it also counts how the atoms share the space.", "Our own script averages the atoms' charges, and gives any maximum of the density on a bond between two like atoms of a non-metal or metalloid to those atoms.", "The remaining notes are on the crystal's structure and ground state.", "r²SCAN+rVV10 puts Cu's and Ag's filled d levels too high, so such a compound's gap is typically 0.6 to 1.1 eV too narrow, and can close."], "caution": "The crystal's structure or ground state is in some doubt; see the notes after the results.", "structure": {"cell": {"a": 7.539, "b": 8.615, "c": 10.06}, "sites": [["Ag", "2a", 0, 0, -0.0116], ["C", "4c", 0.0379, 0.22, 0.2552], ["C", "4c", 0.1236, 0.3311, 0.3304], ["C", "4c", 0.1738, 0.0646, 0.6648], ["C", "4c", 0.1701, 0.3127, 0.0684], ["C", "4c", 0.2335, 0.4357, 0.2645], ["O", "4c", -0.0372, 0.3665, 0.8038], ["O", "4c", 0.153, 0.4675, 0.6372], ["N", "4c", 0.0603, 0.2107, 0.1231], ["N", "4c", 0.2431, 0.9248, 0.8675], ["H", "4c", 0.0533, 0.8624, 0.2999], ["H", "4c", 0.105, 0.3388, 0.4371], ["H", "4c", 0.1213, 0.1499, 0.7348], ["H", "4c", 0.19, 0.3054, 0.962], ["H", "4c", 0.2345, 0.6231, 0.4028], ["S", "2a", 0, 0, 0.553], ["Cl", "2b", 0, 0.5, 0.7206]], "relaxed_in": "r²SCAN+rVV10", "starting_structure": "a measured one from the Crystallography Open Database"}, "values": {"mean_charges_e": {"Ag": 0.63, "C": 0.44, "O": -1.06, "N": -1.31, "H": 0.11, "S": 0.06, "Cl": 3.29}, "charges_of_unlike_sites_e": {"C1": 0.54, "C2": -0.01, "C3": -0.1, "C4": 1.2, "C5": 0.55}, "mean_basin_volumes_Å3": {"Ag": 21.7, "C": 8.9, "O": 17.1, "N": 14.3, "H": 5.8, "S": 25.6, "Cl": 5.7}}, "ground_state": {"method": "r²SCAN+rVV10", "program": "our DFT code", "energy_above_hull_meV_per_atom": 517, "magnetic_order": "none"}, "notes_on_the_results": {"notes": ["The remaining notes are on the crystal's structure and ground state.", "The crystal's relaxation moved far from the starting structure.", "Its volume ends 5% smaller than in the measured structure from which it began. The calculation leaves out thermal and zero-point expansion."]}, "run_times": {"this_property": ["Our DFT code, r²SCAN+rVV10 single point with Bader charges (62 atoms, 72 k-points): 51 s on 16 vCPUs (AMD EPYC)."]}}